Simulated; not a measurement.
{"formula": "ZrO2", "space_group": "P2_1/c", "property": "a dopant's or impurity's charge states, levels and formation energy", "of": {"defect": "Na on Zr's site"}, "series": ["Guests on Zr's site in ZrO2 (P2_1/c)", "Na on Zr's site in different crystals"], "results": {"r²SCAN": {"method": {"name": "r²SCAN supercell at one k-point, searched from several starting structures in PBEsol, corrected for its size, and set against HSE06's band edges, with the energies of the states that are stable or nearly so from a larger supercell of 144 atoms", "program": "VASP 6.6.1 for the supercells and the alignment of the band edges, and our DFT code for the host's permittivities, gap in HSE06 and competing phases, with our own scripts for the search, the relaxations and the size correction", "known_error": "As it's run here, against 16 measured levels of s and p elements on a site (12 in Si or Ge), this method was 0.09 eV off on average, or 7% of the gap (34% at worst), where guessing mid-gap is 31% off. That passed our mark. It gave no value for 2 more. The tests of the method as it's run here weren't blind: the calculation, and our rules for which values count, were refined after results on those cases had been seen, though nothing was fitted to them. Formation energies were checked only for 8 interstitial 3d metals in Si, and were 0.43 eV (16%) from measured ones on average, and mostly too low.", "formation_energies": "They are VASP's, all raised by 0.01 eV, which is our DFT code's difference from it on single points at a charge of −3, each with its own elements. That is because VASP's PAW files here are lighter."}, "values": {"host_band_gap_in_HSE06_eV": 5.21, "stable_charges": null, "transition_levels": [{"charges": "0/-1", "above_valence_band_eV": null, "below_conduction_band_eV": null}, {"charges": "-1/-3", "above_valence_band_eV": 1.5, "below_conduction_band_eV": 3.7}], "formation_energy_with_fermi_level_at_valence_band_top_eV": {"0": null, "-1": 5.91, "-3": 8.92}, "formation_energy_with_fermi_level_in_mid_gap_eV": 1.11, "growth_for_these_energies": {"favours_the_defect": "most", "chemical_potentials_from_elements_at_0_K_eV": {"Na": -2.26, "Zr": -9.04}, "in_equilibrium_with": ["O₂ gas at 1000 K and 1 bar", "solid Na₂ZrO₃ from the Materials Project"]}}, "bader_charges": {"method": "Bader's partition of r²SCAN's density in our DFT code, on VASP's structures and spins, in units of e. They are usually much smaller than formal charges.", "by_the_cell's_charge": {"+1": {"guest": 0.86, "atom_that_it_replaces": 2.69, "nearest_neighbours": [{"element": "O", "count": 6, "mean_charge": -1.03, "in_the_perfect_crystal": -1.35}]}, "−1": {"guest": 0.87, "atom_that_it_replaces": 2.69, "nearest_neighbours": [{"element": "O", "count": 7, "mean_charge": -1.16, "in_the_perfect_crystal": -1.35}]}, "−3": {"guest": 0.87, "atom_that_it_replaces": 2.69, "nearest_neighbours": [{"element": "O", "count": 7, "mean_charge": -1.32, "in_the_perfect_crystal": -1.35}]}}}, "second_code": {"method": "Our DFT code repeated the stable states in r²SCAN as single points on VASP's structures and spins, with its own PAW files and its own energies of the elements. It then searched each for a lower electronic state, with the spin free and the atoms held. The structures, the band edges, any change in a larger supercell and any hydrogen-like estimate are taken from the first calculation, so those aren't checked.", "levels_above_valence_band": {"(−1/−3)": {"VASP_eV": 1.5, "dft_eV": 1.49, "difference_as_percent_of_the_gap": -0.2}}, "formation_energy_from_the_elements_in_mid_gap": {"VASP_eV": 7.88, "dft_eV": 7.89, "difference_as_percent": 0.1}, "search_by_charge": {"+1": "It found no state more than 0.05 eV lower.", "−1": "It found no state more than 0.05 eV lower.", "−3": "It found no state more than 0.05 eV lower."}}}, "HSE06": {"method": {"name": "HSE06 supercell at one k-point, with the atoms relaxed from where r²SCAN left them after a search in PBEsol, and from its own state with a further hole, and corrected for its size, with r²SCAN's changes of energy in a larger supercell of 144 atoms", "program": "Our DFT code, after the semilocal runs in VASP 6.6.1, with our own scripts for the search, the relaxations and the size correction", "known_error": "As it's run here, against 18 measured levels of s and p elements on a site (13 in Si or Ge), this method was 0.08 eV off on average, or 9% of the gap (36% at worst), and mostly too high, where guessing mid-gap is 32% off. That passed our mark. The tests of the method as it's run here weren't blind: the calculation, and our rules for which values count, were refined after results on those cases had been seen, though nothing was fitted to them."}, "values": {"host_band_gap_eV": 5.29, "stable_charges": [1, 0, -1, -3], "transition_levels": [{"charges": "+1/0", "above_valence_band_eV": 0.8, "below_conduction_band_eV": 4.49}, {"charges": "0/-1", "above_valence_band_eV": 1.56, "below_conduction_band_eV": 3.72}, {"charges": "-1/-3", "above_valence_band_eV": 1.59, "below_conduction_band_eV": 3.7}], "further_charges_may_be_stable": true}}, "DD-RSH-CAM": {"method": {"name": "DD-RSH-CAM supercell at one k-point, with the atoms relaxed from where r²SCAN left them after a search in PBEsol, and from its own state with a further hole, and corrected for its size, with r²SCAN's changes of energy in a larger supercell of 144 atoms", "program": "Our DFT code, after the semilocal runs in VASP 6.6.1, with our own scripts for the search, the relaxations and the size correction", "known_error": "As it's run here, against 16 measured levels of s and p elements on a site (13 in Si or Ge), this method was 0.10 eV off on average, or 10% of the gap (42% at worst), and mostly too high, where guessing mid-gap is 31% off. That passed our mark. It gave no value for 2 more. The tests of the method as it's run here weren't blind: the calculation, and our rules for which values count, were refined after results on those cases had been seen, though nothing was fitted to them."}, "values": {"host_band_gap_eV": 6.33, "stable_charges": [1, 0, -3], "further_charges_may_be_stable": true, "transition_levels": [{"charges": "+1/0", "above_valence_band_eV": 1.51, "below_conduction_band_eV": 4.82}, {"charges": "0/-3", "above_valence_band_eV": 2.31, "below_conduction_band_eV": 4.01}]}}}, "agreement": "The functionals HSE06 and DD-RSH-CAM agree that this defect can turn positive (a donor level) or negative (an acceptor level), but not on its charges: in HSE06 it is stable at a charge of +1, 0, −1 and −3; in DD-RSH-CAM at +1, 0 and −3. A level counts here however deep it is, and needn't dope the crystal. Further charges may be stable in each. The defect has no settled list of charges in r²SCAN. Of the levels that can be compared, (+1/0) differs most: HSE06 and DD-RSH-CAM put it 15% and 24% of the way up their gaps, and differ by 9% of the gap. Levels that aren't settled in r²SCAN are left out of this comparison, and may differ more. These results aren't independent: the hybrids start from r²SCAN's structures and spins, from each other's, or from their own with a further hole, and try no other charge, and r²SCAN takes HSE06's band edges.", "formation_energy_from_the_elements_in_mid_gap": {"about": "The guest comes from its element at 0 K, and any atom that it replaces returns to its own, so no compound limits their chemical potentials. The Fermi level is in the middle of HSE06's gap, and each method has its own lowest charge there. The elements have r²SCAN's structures and magnetic orders in each method, but for weak moments and moves worth under 0.05 eV, and any change that r²SCAN found in a larger supercell is added in each, unless the notes on HSE06 say otherwise. Unless it's noted otherwise, the r²SCAN and rev-vdW-DF2 values are VASP's, shifted by our DFT code's difference from it on single points in r²SCAN. The HSE06 value comes from the same code and supercells as its levels, with no dispersion forces. The rev-vdW-DF2 value comes from single points in VASP on r²SCAN's structures and spins, at each charge within 0.5 eV of the lowest in r²SCAN. HSE06's and rev-vdW-DF2's formation energies haven't been checked against measurements. HSE06's value rests on elemental Zr, and a hybrid is poorly suited to a metal with partly filled d bands.", "r²SCAN": {"program": "VASP, shifted towards our DFT code", "charge": -3, "energy_eV": 7.89}, "HSE06": {"program": "our DFT code", "charge": -3, "energy_eV": 7.97, "by_charge_with_fermi_level_at_valence_band_top_eV": {"+1": 10.37, "0": 11.17, "−1": 12.73, "−3": 15.91}}, "rev-vdW-DF2": {"program": "VASP, shifted towards our DFT code", "charge": -3, "energy_eV": 7.33}, "agreement": {"on_the_sign": "they agree", "spread_eV": 0.64, "spread_as_percent_of_the_mean_size": 8}}, "explaining_quantities": {"about": "These are for the first supercell, and the charges that came out stable, except those whose energy is only an estimate. Each functional relaxes from the last one's structure, and stops once it's predicted to gain under 8 meV more (16 in r²SCAN, after its first step), so distances may be a few hundredths of an Å off its own minimum, or still the last one's. One k-point can split bonds that should be equal, by as much as 6% for a soft centre in a narrow gap, and so a splitting of that size doesn't show a real distortion. A guest's move off its site may be false too. Orbitals are Kohn–Sham ones at the supercell's one k-point, which misses the band edges, and count from that functional's own valence-band top with no correction for the cell's charge, so they aren't transition levels. The nearest atoms needn't all be bonded.", "host_band_edges_on_r²SCAN's_structure_with_the_mean_potentials_aligned": {"r²SCAN": {"valence_band_top_eV": 0.0, "conduction_band_bottom_eV": 4.15}, "HSE06": {"valence_band_top_eV": -0.7, "conduction_band_bottom_eV": 4.51}}, "host_static_permittivity_in_r²SCAN_principal_values": [16.5, 21.0, 22.8], "r²SCAN": {"moments_and_shares": "within VASP's atomic spheres", "nearest_atoms_of_the_replaced_atom_Å": {"O": [2.06, 2.07, 2.15, 2.16, 2.17, 2.26, 2.26]}, "by_charge": {"+1": {"is_settled": false, "nearest_atoms_Å": {"O": [2.05, 2.11, 2.15, 2.17, 2.17, 2.49, 2.51]}, "guest_off_its_site_Å": 0.67, "largest_move_of_a_host_atom_Å": 1.4, "the_cell's_moment_μB": 0, "highest_filled_orbital": {"eV": -0.06, "percent_on_the_guest": 0}, "lowest_empty_orbital": {"eV": 3.32, "percent_on_the_guest": 0}}, "-1": {"is_settled": false, "nearest_atoms_Å": {"O": [2.19, 2.2, 2.21, 2.28, 2.33, 2.39, 2.39]}, "guest_off_its_site_Å": 0.21, "largest_move_of_a_host_atom_Å": 0.92, "the_cell's_moment_μB": 0, "highest_filled_orbital": {"eV": 0.35, "percent_on_the_guest": 0}, "lowest_empty_orbital": {"eV": 3.8, "percent_on_the_guest": 0}}, "-3": {"is_settled": false, "no_atom_moved_in_this_functional": true, "nearest_atoms_Å": {"O": [2.19, 2.21, 2.29, 2.34, 2.36, 2.37, 2.47]}, "guest_off_its_site_Å": 0.06, "largest_move_of_a_host_atom_Å": 0.18, "the_cell's_moment_μB": 0, "highest_filled_orbital": {"eV": 0.07, "percent_on_the_guest": 0}, "lowest_empty_orbital": {"eV": 4.37, "percent_on_the_guest": 0}}}}, "HSE06": {"moments_and_shares": "Hirshfeld's and Voronoi's, in our DFT code", "nearest_atoms_of_the_replaced_atom_Å": {"O": [2.06, 2.06, 2.15, 2.15, 2.17, 2.26, 2.27]}, "by_charge": {"+1": {"nearest_atoms_Å": {"O": [2.06, 2.12, 2.17, 2.18, 2.2, 2.52, 2.54]}, "guest_off_its_site_Å": 0.66, "largest_move_of_a_host_atom_Å": 1.46, "the_cell's_moment_μB": 0, "highest_filled_orbital": {"eV": -0.07, "percent_on_the_guest": 0}, "lowest_empty_orbital": {"eV": 5.17, "percent_on_the_guest": 0}}, "0": {"nearest_atoms_Å": {"O": [2.16, 2.22, 2.28, 2.3, 2.37, 2.42, 2.43]}, "guest_off_its_site_Å": 0.28, "largest_move_of_a_host_atom_Å": 1.09, "the_cell's_moment_μB": 1, "moment_on_the_guest_μB": 0.01, "highest_filled_orbital": {"eV": -0.05, "percent_on_the_guest": 0}, "lowest_empty_orbital": {"eV": 2.52, "percent_on_the_guest": 1}}, "-1": {"nearest_atoms_Å": {"O": [2.21, 2.21, 2.22, 2.31, 2.34, 2.41, 2.42]}, "guest_off_its_site_Å": 0.22, "largest_move_of_a_host_atom_Å": 0.96, "the_cell's_moment_μB": 0, "highest_filled_orbital": {"eV": 0.38, "percent_on_the_guest": 1}, "lowest_empty_orbital": {"eV": 5.27, "percent_on_the_guest": 0}}, "-3": {"nearest_atoms_Å": {"O": [2.2, 2.22, 2.3, 2.34, 2.38, 2.38, 2.48]}, "guest_off_its_site_Å": 0.07, "largest_move_of_a_host_atom_Å": 0.19, "the_cell's_moment_μB": 0, "highest_filled_orbital": {"eV": 0.01, "percent_on_the_guest": 0}, "lowest_empty_orbital": {"eV": 5.49, "percent_on_the_guest": 0}}}}, "DD-RSH-CAM": {"moments_and_shares": "Hirshfeld's and Voronoi's, in our DFT code", "nearest_atoms_of_the_replaced_atom_Å": {"O": [2.05, 2.07, 2.14, 2.14, 2.16, 2.27, 2.29]}, "by_charge": {"+1": {"nearest_atoms_Å": {"O": [2.05, 2.11, 2.17, 2.18, 2.2, 2.52, 2.58]}, "guest_off_its_site_Å": 0.65, "largest_move_of_a_host_atom_Å": 1.51, "the_cell's_moment_μB": 0, "highest_filled_orbital": {"eV": -0.07, "percent_on_the_guest": 0}, "lowest_empty_orbital": {"eV": 6.36, "percent_on_the_guest": 0}}, "0": {"nearest_atoms_Å": {"O": [2.17, 2.22, 2.28, 2.29, 2.38, 2.42, 2.44]}, "guest_off_its_site_Å": 0.3, "largest_move_of_a_host_atom_Å": 1.12, "the_cell's_moment_μB": 1, "moment_on_the_guest_μB": 0.01, "highest_filled_orbital": {"eV": -0.05, "percent_on_the_guest": 0}, "lowest_empty_orbital": {"eV": 4.0, "percent_on_the_guest": 2}}, "-3": {"nearest_atoms_Å": {"O": [2.21, 2.23, 2.31, 2.34, 2.38, 2.42, 2.49]}, "guest_off_its_site_Å": 0.07, "largest_move_of_a_host_atom_Å": 0.21, "the_cell's_moment_μB": 0, "highest_filled_orbital": {"eV": 0.05, "percent_on_the_guest": 0}, "lowest_empty_orbital": {"eV": 6.54, "percent_on_the_guest": 0}}}}}, "structure": {"host": {"relaxed_in": "r²SCAN", "relaxed_by": "our DFT code", "cell": {"a": 5.153, "b": 5.225, "c": 5.33, "beta": 99.41}, "sites": [["Zr", "4e", 0.2239, 0.0421, 0.2903], ["O", "4e", 0.0504, 0.7427, 0.5221], ["O", "4e", 0.4311, 0.167, 0.6554]], "starting_structure": "a measured one from the Crystallography Open Database"}, "defect_in_r²SCAN": {"supercell_vectors_Å": [[6.014, -5.225, -5.27], [6.014, 5.225, -5.27], [3.43, 0.0, 10.51]], "the_16_nearest_atoms_from_the_guest_by_charge_Å": {"+1, not settled": [["O", 1.97, 0.33, 0.46], ["O", -0.13, -1.52, -1.47], ["O", -1.12, 1.35, 1.25], ["O", -0.56, 1.25, -1.68], ["O", -0.6, -1.58, 1.37], ["O", 1.98, 1.46, -0.38], ["O", 1.54, 0.76, 1.83], ["Zr", -1.58, -2.53, -0.33], ["O", -2.84, -1.04, 0.44], ["Zr", -1.57, 2.68, -0.32], ["Zr", -2.08, -0.39, 2.31], ["Zr", -1.12, -0.35, -2.98], ["Zr", 0.13, 2.32, 2.66], ["Zr", 0.99, 2.27, -2.6], ["O", -3.31, 1.55, -0.67], ["O", -2.45, -1.74, -2.21]], "-1, not settled": [["O", -0.66, -1.43, -1.52], ["O", 1.22, 1.82, 0.23], ["O", 1.96, -0.95, 0.35], ["O", -1.14, -1.46, 1.32], ["O", 1.14, 1.24, 1.6], ["O", -1.02, 1.32, -1.71], ["O", -1.61, 1.35, 1.15], ["Zr", -2.12, -2.4, -0.38], ["Zr", 2.64, -0.29, 2.13], ["Zr", -2.06, 2.73, -0.37], ["Zr", -1.67, -0.26, -3.01], ["Zr", -2.6, -0.28, 2.27], ["Zr", -0.41, 2.37, 2.6], ["O", -3.42, -0.99, 0.41], ["Zr", 0.43, 2.38, -2.71], ["O", 1.32, -1.63, 2.97]], "-3, not settled": [["O", 1.88, -1.08, 0.31], ["O", 1.2, 1.69, -0.76], ["O", -0.73, -1.52, -1.55], ["O", 0.8, 0.74, 2.07], ["O", -1.19, -1.61, 1.25], ["O", -1.7, 1.25, 1.08], ["O", -1.25, 1.19, -1.77], ["Zr", 2.44, -0.38, 2.14], ["Zr", -2.2, -2.52, -0.45], ["Zr", -2.17, 2.6, -0.43], ["Zr", -2.62, -0.36, 2.17], ["Zr", -0.43, 2.18, 2.6], ["Zr", 0.46, 2.19, -2.6], ["Zr", -1.77, -0.37, -3.05], ["O", -3.43, -1.01, 0.24], ["O", 1.3, -1.92, 2.91]]}}}, "notes": {"on all the methods": ["Charges from +1 to −3 were calculated, in a supercell of 72 atoms whose images lie 9.6 Å apart. There, at one mean-value k-point, away from Γ, VASP relaxed 100 defect structures with PBEsol, and then, with r²SCAN, the best at each charge that the defect held. A relaxation stops, often at its first step in the second functional, once it is predicted to gain under 4 meV more in the first or 8 meV in the second (16 after its first step), and that gain is counted. One that runs out of steps may have up to 50 meV left. The size correction (after Kumagai and Oba) uses a static permittivity of 17 to 23 by axis. Of the structures in PBEsol, 40 began from random distortions, at charges of +1, 0, −1 and −3, and 35 of these came to no usable end. Where PBEsol left other forms near the best there, the lowest few were relaxed in r²SCAN too. Last, three in PBEsol began from the best structure of a nearby charge. That stage found no clearly lower state that is counted.", "Only the nearest neighbours are listed, so longer bonds may be left out.", "Every value leaves out spin–orbit coupling, which in r²SCAN hardly changes the host's gap.", "The host was relaxed with its symmetry kept. On a coarser k-mesh that both codes took, VASP's gap with the supercell's PAW files differs from our DFT code's in HSE06 by +0.003 eV (+0.1%), and in DD-RSH-CAM by +0.014 eV (+0.2%).", "DD-RSH-CAM's share of exact exchange comes from the electronic permittivity in r²SCAN, and wasn't made self-consistent. Fitted to the screening in the random-phase approximation on r²SCAN's bands, its inverse range is 1.47 Å⁻¹.", "The search can still miss a lower structure. In 91 settled defects of a random sample, twelve further random starting structures at each charge that they held lowered the least energy at some Fermi level by over 0.1 eV in 11, in r²SCAN's first supercell. The median of those falls was 0.4 eV (17% of the gap), and the largest 1.9 eV. Counting unstable charges too, 27 of 424 states fell by over 0.1 eV. This record's values include no such further random structures.", "To scale any error here, 0.1 eV is 1.9% of this crystal's gap in HSE06. The tests and other runs of ours that the methods' notes cite mostly used earlier builds of the programs."], "on r²SCAN": ["Aligned by the mean electrostatic potential, HSE06's valence-band top lies 0.70 eV below r²SCAN's, and its conduction-band bottom 0.36 eV above r²SCAN's, whose gap is 4.15 eV with the supercell's settings. Unless it is said below, a deep level stays put while those edges move, so its depth changes by that edge's shift.", "With r²SCAN, VASP also relaxed the states that are stable or nearly so in a larger supercell, of 144 atoms whose images lie 12.5 Å apart, and corrected them likewise. That changed their energies by +0.06 eV at +1, +0.11 eV at −1, −0.11 eV at −2, +0.02 eV at −2 with the hole trapped and +0.05 eV at −3. The results include those changes, while the structures and the relaxation that follows a capture are the first cell's. Any other charge takes the change of the nearest one that was repeated without a trapped carrier. Counting from the valence-band top, the first cell alone gave (+1/−1) unsettled at 0.98 eV; (−1/−3) at 1.53 eV.", "The level (0/−1) isn't settled: at a charge of 0, its hole might trap itself in so polar a crystal, and no distortion that would trap it was calculated. Whatever that state's energy, the charges +1 and −1 cross 1.01 eV above the valence-band top and 4.20 eV below the conduction-band bottom, so the acceptor level is at least that deep. The level (−1/−3) takes more than one electron at once, but there the charge −2 lies 0.02 eV higher with its hole self-trapped (and its self-interaction taken out), so near that a negative U isn't shown.", "At a charge of −3, it has 7 O at 2.19 to 2.47 Å, where Zr had 7 O at 2.05 to 2.27 Å. At a charge of −1, it has 7 O at 2.19 to 2.39 Å, where Zr had 7 O at 2.05 to 2.27 Å, and one O atom has moved 0.9 Å off its site, and two O have formed a bond of 1.50 Å. At a charge of +1, it has 6 O at 2.05 to 2.49 Å, where Zr had 7 O at 2.05 to 2.27 Å (of which 1 O is now 2.51 Å away), and lies 0.7 Å off the site, and one O atom has moved 1.4 Å off its site, and two O have formed a bond of 1.41 Å.", "The following capture's numbers are only for information, and aren't settled, since one of its two states is never stable. At a charge of −2 the defect can capture an electron from the conduction-band bottom, which frees 3.73 eV. The atoms then move, by 2.5 amu^½ Å in mass-weighted distance, and give 1.32 eV to phonons, so the emission peaks at 2.40 eV. Of that relaxation, 0.28 eV is the correction for the cell's size, mostly for the ions' polarisation beyond it. The motion and its forces are only those within the cell. By the forces that set off that motion, the phonons' mean energy is 59 meV, and so the Huang–Rhys factor is 22. That makes the band 0.66 eV wide at half its height in the cold, and 0.73 eV at 300 K. The two states' parabolas cross 1.1 eV up, which is the classical barrier to capture without light. Any error in HSE06's gap passes into these energies. This capture is at the level (−2/−3), 1.48 eV above the valence-band top and 3.73 eV below the conduction-band bottom. That isn't among the levels above, since the state at a charge of −2 misses being stable by 0.02 eV where it comes nearest. In that state the hole traps itself. 62% of its orbital is on one O, with 22% on another O nearby. The first O's 2 bonds to Zr, of 1.95 to 2.03 Å, lengthen by 0.11 Å, and its bond to Na, of 2.19 Å, lengthens by 0.12 Å. The O moves 0.26 Å relative to those neighbours.", "These further numbers aren't settled. A state at a charge of 0 isn't counted, since this method can't put a further, loosely held hole on the same footing as the trapped first one. If it is counted, then by r²SCAN's own states, at +1, 0, −1, −2 and −3, without the trapped one, (+1/0) lies 0.55 eV above the valence-band top, and (0/−1) lies 1.46 eV above the valence-band top.", "Whether a charge more positive than 0 is stable isn't known, since that turns on an energy that this method can't give.", "These numbers aren't settled, and are only for information. The charges that came out stable are +1, −1 and −3. With the Fermi level at the valence-band top, the formation energy came out at 3.90 eV at a charge of +1 and 5.83 eV or less at 0. A bound isn't a run's energy, but that of the next charge with a weakly bound carrier added. Counted from the valence-band top, the runs put the level (+1/−1) at 1.01 eV.", "With the Fermi level at the valence-band top, the formation energy is 7.44 eV at a charge of −2. By these runs that charge is never stable.", "O₂ is taken as no richer than at 1000 K and 1 bar, and all else is at 0 K. With the Fermi level less than 2.23 eV below the conduction-band bottom its energy is below zero, so it would form until it had pushed the Fermi level back.", "The size correction reaches 1.5 eV in the first supercell, so the energy at a charge of −3 is less sure. HSE06 often makes so wide a gap too narrow, by a few tenths of an eV or, in the widest, by over 2 eV, so levels may lie further from one edge or both than is given, and one just inside the true gap may be missed. The edges' error also passes into the formation energies of charged states, and of those with a shallow or localised carrier.", "The chemical potentials rest on energies at 0 K in r²SCAN, by our DFT code, of the elements, the host and any competing phases, each relaxed within its symmetry and searched for lower magnetic states in small cells. Those phases were picked from lists of known and predicted crystals by earlier calculations and learned potentials' estimates, so one may have been missed. Unmeasured cells that seem to be only the host with a little of the guest weren't counted.", "The potentials depend on a compound of which our lists have no measured structure. If it isn't really so stable, the defect would usually cost less.", "Between the charges +1 and −1 this Na's Bader charge changes by only 0.01 e, so the carriers that make that difference probably lie mostly on the host's atoms.", "Between the charges −1 and −3 this Na's Bader charge changes by only 0.01 e, so the carriers that make that difference probably lie mostly on the host's atoms.", "This Na has no valence electron left to give once the defect's charge is −3, so at −1 and +1 the further holes are on the host's atoms."], "on HSE06": ["Our DFT code then relaxed the perfect cell and seven of the defect's structures in HSE06, on the same lattice. The perfect cell's atoms moved by up to 0.01 Å, which gained 0.04 eV, and the defect's structures were given the same moves beforehand. The valence-band top and the gap of 5.29 eV are HSE06's by our DFT code for the crystal's own cell, whose atoms were relaxed likewise, but on a k-mesh and with its symmetry kept. That widened the gap by 0.08 eV.", "At each structure's end our DFT code searched for a lower electronic state, with the net spin free. The atoms were held in that search, so it can miss a state that is lower only once they have moved. For the states that count it found none more than 0.03 eV lower.", "At a charge of +1 the defect was also relaxed from this hybrid's state at a charge of 0, with a further hole put on another O nearby, which gave no clearly lower state with that hole trapped.", "With r²SCAN, VASP also relaxed the states that are stable or nearly so in a larger supercell, of 144 atoms whose images lie 12.5 Å apart, and corrected them likewise. That changed their energies by +0.06 eV at +1, +0.11 eV at −1, +0.02 eV at −2 and +0.05 eV at −3. HSE06 wasn't run in that cell, and its energies at those charges are given the same changes. Any other charge takes the change of the nearest one that was repeated without a trapped carrier. Where its own hole is spread and not trapped, that state takes the change of the one without it.", "As the Fermi level rises through the gap, the defect's charge goes from +1 to 0, then −1, then −3. (+1/0) lies 0.80 eV above the valence-band top and 4.49 eV below the conduction-band bottom. (0/−1) lies 1.56 eV above the valence-band top and 3.72 eV below the conduction-band bottom. (−1/−3) lies 1.59 eV above the valence-band top and 3.70 eV below the conduction-band bottom. It takes more than one electron at once (negative U), and there the charge −2 lies 0.33 eV higher.", "Counting from the valence-band top, the study from r²SCAN's energies, in HSE06's gap of 5.21 eV on r²SCAN's structure, has (+1/−1) unsettled at 1.01 eV; (−1/−3) at 1.50 eV. Not all of that study's levels are settled.", "At a charge of −3, it has 7 O at 2.20 to 2.48 Å, where Zr had 7 O at 2.05 to 2.27 Å. At a charge of −1, it has 7 O at 2.21 to 2.42 Å, where Zr had 7 O at 2.05 to 2.27 Å, and one O atom has moved 1.0 Å off its site, and two O have formed a bond of 1.46 Å. At a charge of 0, with one unpaired electron and 87% of the atoms' spin on two O, it has 7 O at 2.16 to 2.43 Å, where Zr had 7 O at 2.05 to 2.27 Å, and lies 0.3 Å off the site, and one O atom has moved 1.1 Å off its site, and two O have formed a bond of 1.31 Å. At a charge of +1, it has 5 O at 2.06 to 2.20 Å, where Zr had 7 O at 2.05 to 2.27 Å (of which 2 O are now 2.53 Å away), and lies 0.7 Å off the site, and one O atom has moved 1.5 Å off its site, and two O have formed a bond of 1.39 Å.", "The defect's own relaxation in HSE06 gained 0.09 eV at +1, 0.11 eV at 0, 0.05 eV at −1, 0.04 eV at −2 and 0.02 eV at −3.", "The following capture's numbers are only for information, and aren't settled, since one of its two states isn't counted as stable. At a charge of −1 the defect can capture an electron from the conduction-band bottom, which frees 3.36 eV. The atoms then move, by 7.5 amu^½ Å in mass-weighted distance, and give 3.63 eV to phonons, which is more than that, so it gives off no light. Of that relaxation, 0.26 eV is the correction for the cell's size, mostly for the ions' polarisation beyond it. The motion and its forces are only those within the cell. By the forces that set off that motion, the phonons' mean energy is 33 meV, and so the Huang–Rhys factor is 109. The two states' parabolas cross 0.00 eV up, which is the classical barrier to capture without light. Any error in HSE06's gap passes into these energies. This capture is at the level (−1/−2), 1.92 eV above the valence-band top and 3.36 eV below the conduction-band bottom. That isn't among the levels above, since the state at a charge of −2 misses being stable by 0.33 eV where it comes nearest. In that state, with one unpaired electron and 66% of the atoms' spin on one O, it has 7 O at 2.23 to 2.47 Å, where Zr had 7 O at 2.05 to 2.27 Å.", "HSE06 often makes so wide a gap too narrow, by a few tenths of an eV or, in the widest, by over 2 eV, so levels may lie further from one edge or both than is given, and one just inside the true gap may be missed.", "The search didn't go past a charge of +1, at which two O are bonded to each other. Such a state can often take a further hole, so a higher charge may be stable.", "The search can miss holes that are trapped on separate anions, and the hybrid was given a further start for them only where its notes say so, on one choice of atoms. So a state with several holes may lie lower than any here, by some tenths of an eV or more, which would move or add levels on the valence band's side.", "This Na has no valence electron left to give once the defect's charge is −3, so at −1 and +1 the further holes are on the host's atoms."], "on DD-RSH-CAM": ["Our DFT code then relaxed the perfect cell and seven of the defect's structures in DD-RSH-CAM, on the same lattice. The perfect cell's atoms moved by up to 0.06 Å, which gained 0.17 eV, and the defect's structures were given the same moves beforehand. The valence-band top and the gap of 6.33 eV are DD-RSH-CAM's by our DFT code for the crystal's own cell, whose atoms were relaxed likewise, but on a k-mesh and with its symmetry kept. That widened the gap by 0.17 eV. DD-RSH-CAM's share of exact exchange falls from 100% at short range to 21% at long range, which is the inverse of the crystal's electronic permittivity, and is half way between at 0.3 Å. Where a band edge is made of d levels whose shell isn't full, DD-RSH-CAM's gap can be far too wide: by 1 to 3 eV in the monoxides from MnO to NiO (Liu et al., 2020, J. Phys.: Condens. Matter 32, 015502). In our tests it is 0.7 eV too wide in TiO₂, whose shell is empty, and in LiCoO₂, whose cobalt has no moment, it is 6.5 eV where HSE06 gives 4.2.", "At each structure's end our DFT code searched for a lower electronic state, with the net spin free. The atoms were held in that search, so it can miss a state that is lower only once they have moved. For the states that count it found none more than 0.03 eV lower.", "At a charge of +1 the defect was also relaxed from this hybrid's state at a charge of 0, with a further hole put on another O nearby, which gave no clearly lower state with that hole trapped.", "With r²SCAN, VASP also relaxed the states that are stable or nearly so in a larger supercell, of 144 atoms whose images lie 12.5 Å apart, and corrected them likewise. That changed their energies by +0.06 eV at +1, +0.11 eV at −1, +0.02 eV at −2 and +0.05 eV at −3. DD-RSH-CAM wasn't run in that cell, and its energies at those charges are given the same changes. Any other charge takes the change of the nearest one that was repeated without a trapped carrier. Where its own hole is spread and not trapped, that state takes the change of the one without it.", "As the Fermi level rises through the gap, the defect's charge goes from +1 to 0, then −3. (+1/0) lies 1.51 eV above the valence-band top and 4.82 eV below the conduction-band bottom. (0/−3) lies 2.31 eV above the valence-band top and 4.01 eV below the conduction-band bottom. It takes more than one electron at once (negative U), and there the charge −1 lies 0.02 eV higher and −2 lies 0.14 eV higher.", "Counting from the valence-band top, the study from r²SCAN's energies, in HSE06's gap of 5.2 eV, has (+1/−1) unsettled at 1.01 eV; (−1/−3) at 1.50 eV. That puts (−1/−3) 3.70 eV below HSE06's conduction-band bottom. Not all of that study's levels are settled.", "At a charge of −3, it has 7 O at 2.21 to 2.49 Å, where Zr had 7 O at 2.05 to 2.30 Å. At a charge of 0, with one unpaired electron and 91% of the atoms' spin on two O, it has 7 O at 2.17 to 2.44 Å, where Zr had 7 O at 2.05 to 2.30 Å, and lies 0.3 Å off the site, and one O atom has moved 1.1 Å off its site, and two O have formed a bond of 1.30 Å. At a charge of +1, it has 5 O at 2.05 to 2.20 Å, where Zr had 7 O at 2.05 to 2.30 Å (of which 2 O are now 2.52 to 2.58 Å away), and lies 0.7 Å off the site, and one O atom has moved 1.5 Å off its site, and two O have formed a bond of 1.38 Å.", "The defect's own relaxation in DD-RSH-CAM gained 0.24 eV at +1, 0.19 eV at 0, 0.09 eV at −1, 0.92 eV at −2 and 0.04 eV at −3.", "The following capture's numbers are only for information, and aren't settled, since one of its two states isn't counted as stable. At a charge of 0 the defect can capture an electron from the conduction-band bottom, which frees 3.99 eV. The atoms then move, by 2.8 amu^½ Å in mass-weighted distance, and give 1.56 eV to phonons, so the emission peaks at 2.43 eV. Of that relaxation, 0.33 eV is the correction for the cell's size, mostly for the ions' polarisation beyond it. The motion and its forces are only those within the cell. By the forces that set off that motion, the phonons' mean energy is 98 meV, and so the Huang–Rhys factor is 16. That makes the band 0.92 eV wide at half its height in the cold, and 0.94 eV at 300 K. The two states' parabolas cross 0.94 eV up, which is the classical barrier to capture without light. Any error in DD-RSH-CAM's gap passes into these energies. This capture is at the level (0/−1), 2.34 eV above the valence-band top and 3.99 eV below the conduction-band bottom. That isn't among the levels above, since the state at a charge of −1 misses being stable by 0.02 eV where it comes nearest. In that state, it has 7 O at 2.19 to 2.43 Å, where Zr had 7 O at 2.05 to 2.30 Å, and one O atom has moved 1.0 Å off its site, and two O have formed a bond of 1.44 Å.", "The search can miss holes that are trapped on separate anions, and the hybrid was given a further start for them only where its notes say so, on one choice of atoms. So a state with several holes may lie lower than any here, by some tenths of an eV or more, which would move or add levels on the valence band's side.", "This Na has no valence electron left to give once the defect's charge is −3, so at +1 the further holes are on the host's atoms."]}, "run_times": ["HSE06 single point, with a search for lower states, in our DFT code, 2 runs (72 atoms): 14 to 19 s each on one H200.", "HSE06 relaxation, with a search for lower states, in our DFT code, 7 runs (72 atoms): 11 to 38 s each on one H200.", "HSE06 band edges of the host in our DFT code (12 atoms): 12 s on 16 vCPUs (AMD EPYC).", "HSE06 relaxation of the host's own cell in our DFT code (12 atoms): 41 s on 8 vCPUs (AMD EPYC).", "HSE06 band edges of the host in our DFT code (12 atoms): 31 s on 8 vCPUs (Intel Xeon).", "DD-RSH-CAM single point, with a search for lower states, in our DFT code, 2 runs (72 atoms): 12 to 23 s each on one H200.", "DD-RSH-CAM relaxation, with a search for lower states, in our DFT code, 7 runs (72 atoms): 17 to 49 s each on one H200.", "DD-RSH-CAM band edges of the host in our DFT code (12 atoms): 20 s on 16 vCPUs (AMD EPYC).", "DD-RSH-CAM relaxation of the host's own cell in our DFT code (12 atoms): 230 s on 8 vCPUs (Intel Xeon).", "DD-RSH-CAM band edges of the host in our DFT code (12 atoms): 51 s on 8 vCPUs (AMD EPYC).", "HSE06 relaxation, with a search for lower states, in our DFT code (72 atoms): 1,191 s on 8 vCPUs (AMD EPYC).", "DD-RSH-CAM relaxation, with a search for lower states, in our DFT code (72 atoms): 2,846 s on 8 vCPUs (Intel Xeon).", "HSE06 single point of a reference in our DFT code, 2 runs (1 to 2 atoms): 18 to 41 s each on 8 vCPUs (AMD EPYC).", "r²SCAN single point, with a search for lower states, in our DFT code, 4 runs (72 atoms): 39 to 60 s each on 8 vCPUs (AMD EPYC).", "r²SCAN single point of a reference in our DFT code, 2 runs (1 to 2 atoms): 4 to 8 s each on 8 vCPUs (AMD EPYC)."]}